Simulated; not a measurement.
{"material": "amorphous SiO₂/largely crystalline HfO₂ with an oxide layer of 75% Sm and 25% Ga", "family": "dipole layers between amorphous silica and largely crystalline hafnia", "design": {"dopant": "Sm", "codopant": "Ga", "share": 25}, "added_cations_1e14_per_cm2": {"Ga": 1.81, "Sm": 5.44}, "method": "Learned potentials made this structure. NEP89 quenched the two films, and PET-MAD relaxed them, and then, with every mass set to 25 u, melted the middle of the stack at 5000 K, held it at 3200 K for 4.5 ps, cooled it to 1400 K in 9 ps and then to 100 K, and relaxed it. r²SCAN in our DFT code at 500 eV (PAW, Γ point, dipole correction) then relaxed it for up to 12 steps, towards 0.12 eV/Å. Atoms tagged 0 stayed where the potentials put them, and those tagged 2 moved as one body. The undoped stacks' and crystalline oxides' values were calculated beforehand in our DFT code, with the same PAW files. A threshold shift is the vacuum step of a blank, which is the same stack with a layer of HfO₂, less this stack's. The learned potential is poor for open 4f shells, so it melted Y in place of Sm, and only the DFT relaxation tells the two apart. There Sm is trivalent, with its 4f electrons held in the core, so their levels are left out of the gap.", "check_against_measurements": "This method missed its check: for six elements, differences between mean shifts were 0.32 V off, where 0.25 was allowed and predicting no change gives 0.44. That supports a large change's direction, and not its size. The other quantities are unchecked. No measured shift was compared for Ga. No measured shift was compared for Sm.", "limits": "There is no silicon channel, gate metal or fixed charge, and the layer was put at the interface by hand. The potentials have no explicit long-range electrostatics. PET-MAD's energies favour large dipoles more than r²SCAN's do, so it probably exaggerates differences between layers. The slab's free faces can set its gap. The melt's height is fixed by an assumed volume for each oxide, which the added thickness mostly repeats.", "note": "This is one small glass. Its step scatters from glass to glass by 0.6 to 1.2 V, depending on the layer, so only the mean of many is a prediction. A state's shares are as our DFT code divides it among the atoms, and another division would give other shares.", "caution": "Some of these results are doubtful; see the notes after them.", "zero_of_the_shifts": "The blank only adds HfO₂ to HfO₂, which should shift nothing, yet its vacuum step lies 0.26 ± 0.05 V from that of the stack with no layer, for an unknown cause. So the zero of these shifts is unsure by about that much, and those from the blank were mostly more negative than the measured ones.", "threshold_shift_of_all_cells_V": {"mean": -0.354, "standard_error": 0.072, "cells": 126, "mean_from_the_stack_with_no_layer": -0.102}, "r2SCAN": {"vacuum_step_hafnia_less_silica_eV": -0.878, "slab_gap_eV": 4.254, "highest_filled_state_shares": {"O": 0.95, "Si": 0.0, "Hf": 0.03, "Sm": 0.02, "Ga": 0.0}, "lowest_empty_state_shares": {"O": 0.39, "Si": 0.0, "Hf": 0.61, "Sm": 0.0, "Ga": 0.0}, "threshold_shift_V": -0.762, "largest_force_left_eV_per_angstrom": 0.227, "dopants": {"Ga": {"effective_coordination_number": 3.81, "oxygen_bond_angstrom": 1.827, "share_of_its_oxygens_on_Si": 0.25, "share_of_its_oxygens_on_Hf": 0.5}, "Sm": {"effective_coordination_number": 4.96, "oxygen_bond_angstrom": 2.311, "share_of_its_oxygens_on_Si": 0.31, "share_of_its_oxygens_on_Hf": 0.65}}, "Si_O_Si_bridges": 43, "oxygens_on_one_Si": 10, "O_O_bonds": 0}, "HSE06_on_that_structure": {"vacuum_step_hafnia_less_silica_eV": -0.97, "slab_gap_eV": 5.297}, "structure_from_the_learned_potentials": {"cell_angstrom": [10.5, 10.5, 29.0], "elements": "O O Si O Si O Si O O O O Si O Si O O Si O O O O O O Si O O O O Si O O O Si Si Si O O Si O O Si O Si O O Si Si O O Si O Si Si O Si Si O O O O O O O O O O O Si O O Si Si O O Hf Hf O O O Hf Hf O O O O Hf Hf O Hf O Hf Hf O O O O O O O Hf Hf O O O O O O O O O Hf Hf O O O Hf Hf O O Hf O Hf O O O O Hf O Hf Hf O Hf Hf O O O O O Hf O Hf O O O Sm O O O O O Sm Ga Sm O O Sm Ga Sm O O Sm O O O", "tags": "00001100111011010101000000110000100001011011001110101111010001100100101011122122111212212221211121221111211112211212122221222111222112221212122111111111111111111111", "positions_angstrom": [[2.664, 7.051, 7.341], [5.564, 3.476, 7.813], [6.219, 0.589, 6.842], [2.446, 10.055, 8.753], [5.8, 3.181, 11.259], [5.63, 0.591, 10.066], [6.163, 3.412, 6.312], [1.375, 8.033, 5.308], [8.22, 0.292, 10.208], [6.563, 6.524, 9.858], [9.574, 9.058, 11.531], [8.824, 4.387, 7.13], [5.043, 6.52, 12.101], [3.569, 1.466, 12.698], [7.292, 1.156, 7.955], [3.11, 7.039, 15.949], [5.41, 6.345, 5.819], [3.986, 7.063, 9.704], [6.736, 7.254, 5.509], [0.213, 0.011, 9.637], [0.376, 8.959, 7.56], [8.032, 5.595, 7.81], [9.531, 3.603, 8.37], [0.558, 3.048, 8.392], [3.46, 4.846, 8.391], [6.916, 9.828, 6.108], [4.921, 2.373, 12.364], [3.404, 1.308, 14.278], [0.179, 8.973, 5.961], [4.008, 6.889, 5.124], [3.392, 2.081, 8.413], [5.607, 4.732, 5.495], [0.694, 2.476, 11.564], [7.649, 8.38, 6.3], [3.836, 6.4, 8.268], [9.908, 4.815, 5.99], [5.872, 1.86, 5.846], [9.659, 0.001, 10.801], [5.21, 6.528, 7.417], [0.946, 8.056, 9.965], [7.516, 2.73, 16.215], [7.77, 8.082, 7.91], [5.286, 7.172, 10.686], [9.062, 6.864, 9.959], [9.162, 8.438, 5.662], [3.307, 0.58, 7.79], [7.823, 6.792, 8.886], [10.122, 1.146, 11.867], [2.172, 2.068, 12.073], [0.934, 4.253, 5.884], [10.38, 3.618, 12.311], [4.21, 3.451, 8.676], [7.05, 1.178, 9.575], [5.989, 3.408, 16.475], [1.05, 9.324, 8.958], [5.424, 10.195, 11.443], [0.987, 2.714, 5.262], [4.656, 3.63, 10.213], [1.383, 4.032, 7.413], [1.86, 5.415, 5.251], [4.829, 0.07, 7.538], [0.892, 2.849, 9.962], [7.064, 2.6, 10.352], [2.594, 0.757, 6.335], [7.766, 3.491, 6.331], [6.681, 4.286, 12.049], [0.278, 0.039, 5.455], [2.464, 6.873, 5.721], [5.581, 8.722, 10.847], [0.528, 1.597, 7.644], [10.189, 7.638, 10.928], [1.073, 1.298, 6.114], [8.592, 3.85, 15.839], [4.804, 5.172, 18.3], [8.778, 5.184, 19.745], [2.43, 8.719, 23.455], [0.96, 8.722, 22.061], [8.894, 9.396, 14.922], [8.93, 8.73, 21.854], [2.432, 1.717, 23.454], [8.587, 8.87, 19.693], [2.287, 0.017, 20.038], [4.842, 10.359, 20.096], [1.284, 10.47, 23.875], [2.376, 3.341, 19.741], [2.431, 5.215, 23.452], [10.348, 3.468, 22.339], [5.074, 1.78, 18.392], [7.685, 5.221, 23.439], [3.729, 6.968, 23.825], [5.094, 6.97, 22.349], [3.502, 1.671, 19.7], [3.728, 10.468, 23.83], [6.018, 6.607, 16.495], [7.569, 7.027, 19.971], [7.375, 5.255, 18.211], [8.931, 1.72, 21.857], [4.757, 4.855, 14.431], [0.963, 5.218, 22.056], [5.092, 10.469, 22.351], [3.482, 5.06, 19.819], [7.566, 0.171, 19.603], [1.152, 9.869, 16.4], [2.018, 8.496, 18.467], [3.676, 8.723, 21.869], [10.133, 7.032, 20.083], [4.852, 3.472, 20.251], [4.962, 10.481, 16.489], [2.931, 3.902, 16.645], [6.206, 8.721, 22.055], [5.095, 3.468, 22.348], [4.219, 5.467, 16.16], [10.093, 3.505, 20.201], [6.208, 1.718, 22.062], [9.919, 8.96, 18.137], [10.35, 6.97, 22.337], [3.462, 8.812, 19.837], [8.981, 6.973, 23.807], [6.538, 10.467, 23.873], [7.683, 8.721, 23.44], [8.934, 5.222, 21.854], [6.098, 6.959, 18.499], [1.284, 3.47, 23.875], [8.98, 10.472, 23.817], [3.68, 1.716, 21.868], [7.692, 2.183, 17.8], [0.927, 0.011, 18.45], [10.331, 1.686, 18.193], [7.686, 1.718, 23.445], [10.346, 10.472, 22.342], [3.728, 3.465, 23.824], [5.936, 10.31, 18.227], [8.89, 1.813, 19.642], [6.208, 5.221, 22.054], [6.539, 3.473, 23.87], [1.287, 6.967, 23.87], [4.565, 6.967, 20.187], [8.979, 3.471, 23.81], [0.515, 6.99, 18.233], [3.68, 5.216, 21.868], [6.181, 3.531, 18.61], [0.962, 1.721, 22.06], [6.54, 6.971, 23.868], [10.072, 10.49, 20.192], [8.169, 5.929, 15.991], [2.505, 1.322, 17.866], [10.131, 7.098, 16.365], [7.397, 1.555, 15.164], [7.594, 3.449, 20.031], [10.018, 5.19, 18.128], [8.895, 5.109, 12.176], [5.954, 5.506, 13.282], [4.104, 2.043, 16.131], [4.657, 8.618, 18.217], [6.554, 10.445, 12.545], [8.248, 0.384, 13.663], [10.093, 8.93, 16.089], [3.237, 9.048, 16.404], [2.031, 5.77, 18.708], [3.915, 0.041, 11.958], [1.111, 3.562, 17.99], [7.199, 8.685, 18.099], [7.684, 5.927, 13.847], [10.406, 6.62, 12.101]]}, "structure_after_r2SCAN": {"cell_angstrom": [10.5, 10.5, 29.0], "elements": "O O Si O Si O Si O O O O Si O Si O O Si O O O O O O Si O O O O Si O O O Si Si Si O O Si O O Si O Si O O Si Si O O Si O Si Si O Si Si O O O O O O O O O O O Si O O Si Si O O Hf Hf O O O Hf Hf O O O O Hf Hf O Hf O Hf Hf O O O O O O O Hf Hf O O O O O O O O O Hf Hf O O O Hf Hf O O Hf O Hf O O O O Hf O Hf Hf O Hf Hf O O O O O Hf O Hf O O O Sm O O O O O Sm Ga Sm O O Sm Ga Sm O O Sm O O O", "tags": "00001100111011010101000000110000100001011011001110101111010001100100101011122122111212212221211121221111211112211212122221222111222112221212122111111111111111111111", "positions_angstrom": [[2.664, 7.051, 7.341], [5.564, 3.476, 7.813], [6.219, 0.589, 6.842], [2.446, 10.055, 8.753], [5.802, 3.287, 11.261], [5.631, 0.737, 10.086], [6.163, 3.412, 6.312], [1.375, 8.033, 5.308], [8.228, 0.447, 10.315], [6.585, 6.586, 9.856], [9.549, 9.012, 11.437], [8.824, 4.387, 7.13], [5.103, 6.723, 12.099], [3.622, 1.542, 12.707], [7.292, 1.156, 7.955], [3.422, 8.03, 15.64], [5.41, 6.345, 5.819], [3.995, 7.081, 9.695], [6.736, 7.254, 5.509], [0.153, -0.014, 9.556], [0.376, 8.959, 7.56], [8.032, 5.595, 7.81], [9.531, 3.603, 8.37], [0.558, 3.048, 8.392], [3.46, 4.846, 8.391], [6.916, 9.828, 6.108], [4.959, 2.479, 12.406], [3.508, 1.457, 14.303], [0.179, 8.973, 5.961], [4.008, 6.889, 5.124], [3.392, 2.081, 8.413], [5.607, 4.732, 5.495], [0.749, 2.441, 11.554], [7.649, 8.38, 6.3], [3.836, 6.4, 8.268], [9.908, 4.815, 5.99], [5.872, 1.86, 5.846], [9.676, -0.026, 10.776], [5.21, 6.528, 7.417], [0.997, 8.054, 9.94], [7.995, 3.528, 16.059], [7.77, 8.082, 7.91], [5.309, 7.283, 10.642], [9.114, 6.829, 9.918], [9.162, 8.438, 5.662], [3.307, 0.58, 7.79], [7.846, 6.795, 8.88], [10.267, 1.066, 11.835], [2.242, 2.129, 12.068], [0.934, 4.253, 5.884], [10.385, 3.502, 12.347], [4.21, 3.451, 8.676], [7.065, 1.278, 9.584], [6.562, 4.369, 16.243], [1.056, 9.321, 8.942], [5.433, 10.271, 11.422], [0.987, 2.714, 5.262], [4.64, 3.647, 10.216], [1.383, 4.032, 7.413], [1.86, 5.415, 5.251], [4.829, 0.07, 7.538], [0.913, 2.844, 9.957], [7.086, 2.721, 10.354], [2.594, 0.757, 6.335], [7.766, 3.491, 6.331], [6.631, 4.41, 12.06], [0.278, 0.039, 5.455], [2.464, 6.873, 5.721], [5.585, 8.851, 10.7], [0.528, 1.597, 7.644], [10.236, 7.62, 10.88], [1.073, 1.298, 6.114], [9.225, 4.567, 15.971], [5.043, 6.097, 18.033], [9.028, 6.143, 19.538], [2.71, 9.68, 23.214], [1.24, 9.683, 21.82], [8.98, 10.007, 14.85], [9.211, 9.691, 21.613], [2.712, 2.678, 23.213], [8.861, 9.785, 19.489], [2.574, 0.981, 19.833], [5.144, 11.382, 19.852], [1.564, 11.431, 23.634], [2.651, 4.266, 19.442], [2.711, 6.176, 23.211], [10.628, 4.429, 22.098], [5.294, 2.802, 18.066], [7.965, 6.181, 23.198], [4.009, 7.928, 23.584], [5.374, 7.93, 22.108], [3.768, 2.607, 19.421], [4.008, 11.429, 23.589], [6.244, 7.488, 16.241], [7.802, 7.98, 19.75], [7.605, 6.228, 18.026], [9.211, 2.68, 21.616], [4.808, 5.222, 14.452], [1.243, 6.178, 21.815], [5.372, 11.43, 22.111], [3.738, 5.979, 19.571], [7.855, 1.071, 19.502], [1.352, 10.798, 16.166], [2.276, 9.438, 18.316], [3.957, 9.684, 21.628], [10.399, 7.98, 19.888], [5.147, 4.442, 20.002], [5.531, 11.525, 16.178], [3.178, 4.824, 16.473], [6.486, 9.681, 21.815], [5.375, 4.429, 22.108], [4.404, 6.432, 15.989], [10.367, 4.458, 19.95], [6.489, 2.678, 21.821], [10.175, 9.86, 17.913], [10.63, 7.93, 22.097], [3.786, 9.806, 19.575], [9.262, 7.933, 23.566], [6.818, 11.428, 23.633], [7.964, 9.681, 23.2], [9.214, 6.182, 21.613], [6.341, 7.965, 18.239], [1.564, 4.43, 23.635], [9.26, 11.433, 23.576], [3.96, 2.677, 21.627], [7.906, 2.78, 17.572], [1.23, 0.905, 18.221], [10.596, 2.557, 17.981], [7.966, 2.679, 23.204], [10.626, 11.433, 22.101], [4.009, 4.426, 23.584], [6.315, 11.351, 17.984], [9.184, 2.689, 19.433], [6.489, 6.181, 21.814], [6.819, 4.434, 23.629], [1.567, 7.927, 23.629], [4.845, 7.93, 19.905], [9.259, 4.432, 23.569], [0.816, 7.961, 18.034], [3.96, 6.176, 21.628], [6.466, 4.468, 18.351], [1.242, 2.681, 21.819], [6.82, 7.932, 23.628], [10.372, 11.403, 19.968], [8.517, 6.707, 15.865], [2.844, 2.092, 17.576], [10.55, 7.968, 16.128], [7.853, 2.59, 14.774], [7.89, 4.34, 19.718], [10.205, 6.224, 17.917], [8.942, 5.11, 12.161], [6.05, 5.738, 13.269], [4.502, 3.091, 15.726], [4.956, 9.675, 17.931], [6.504, 10.521, 12.565], [8.252, 0.907, 13.49], [10.356, 9.788, 15.911], [3.587, 10.197, 15.933], [2.307, 6.71, 18.447], [3.93, 0.105, 11.988], [1.244, 4.512, 17.667], [7.491, 9.642, 17.878], [7.781, 6.15, 13.765], [10.516, 6.612, 12.044]]}, "notes_on_the_results": {"known_limit": "Where our DFT code holds a lanthanide's 4f shell in the core, it uses pslibrary's PAW files with an added f projector. That projector was set by agreement with VASP, so a repeat in VASP isn't wholly independent. "}, "run_times": ["melt and quench of 2 cells with the learned potential PET-MAD, 64 runs (164 atoms): 3,313 to 5,301 s each on 4 vCPUs (AMD EPYC, Intel Xeon).", "r²SCAN relaxation in our DFT code, 128 runs (164 atoms): 157 to 1,051 s each on 16 vCPUs (AMD EPYC, Intel Xeon).", "HSE06 single point in our DFT code, 4 runs (164 atoms): 526 to 1,251 s each on 16 vCPUs (AMD EPYC, Intel Xeon)."]}